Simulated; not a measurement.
{"formula": "AgGaTeS", "space_group": "Cc", "property": "surface energy and band edges", "of": {"face": "(2 2 1)", "terminations": ["AgGa2Te2S, with S at 0.18 Å beneath it as cut", "AgS, with AgGa2Te2S at 0.22 Å beneath it as cut"]}, "method": {"name": "r²SCAN+rVV10 on a slab, with HSE06 for the band edges that are marked so", "program": "dft", "known_error": "In our tests on ten faces, ionisation energies were on average 0.4 eV off in HSE06 and 0.8 in r²SCAN, and up to 1.1 and 1.7 too low (MgO), and seven faces' affinities 0.3 and 0.4 eV off on average, and up to 0.9 and 1.2; the surface energy is untested."}, "notes": ["The cut breaks 3.1 Ag–S (2.53 to 2.54 Å), 3.1 Ga–Te (2.60 to 2.61 Å), 1.0 Ag–Te (2.81 Å) and 1.0 Ga–S (2.31 Å) bonds per nm², for the two new faces together.", "The slab's two sides differ, so its energy and stress are their means, and any pair of numbers is in the order of the terminations.", "The slab is bare and stoichiometric. A learned potential (PET-OMat) chose its cut and starting positions, from which r²SCAN+rVV10 relaxed it, with its middle held. A reconstruction may have been missed.", "The values leave out spin–orbit coupling.", "The remaining notes are on the crystal's structure and ground state.", "r²SCAN+rVV10 puts Cu's and Ag's filled d levels too high, so such a compound's gap is typically 0.6 to 1.1 eV too narrow, and can close."], "structure": {"cell": {"a": 8.519, "b": 8.545, "c": 6.87, "beta": 125.84}, "sites": [["Ag", "4a", 0, 0.152, 0], ["Ga", "4a", 0.0377, 0.3894, 0.5004], ["Te", "4a", 0.1611, 0.1314, 0.7473], ["S", "4a", 0.1377, 0.3969, 0.253]], "relaxed_in": "r²SCAN+rVV10", "starting_structure": "a calculated one, made by putting other elements into a structure from the Materials Project or the Crystallography Open Database and relaxing it with the learned potential PET-OMat", "slab": {"atoms": 64, "thickness_A": 16.6, "surface_cell": {"a": 6.03, "b": 16.18, "gamma": 88.7}}}, "values": {"mean_surface_energy_J_per_m2": 0.49, "ionisation_energy_eV": [5.54, 5.43], "electron_affinity_eV": [4.46, 4.35], "ionisation_energy_hse06_eV": [5.86, 5.75], "electron_affinity_hse06_eV": [4.23, 4.12], "mean_tensile_surface_stress_averaged_over_directions_N_per_m": 0.3, "outer_atoms_move_out_from_slab_middle_A": [{"Ga": {"least": -0.7, "greatest": -0.55}, "Te": {"least": 0.33, "greatest": 0.52}, "S": 0.12, "Ag": -0.58}, {"S": 0.17, "Ag": -0.6}]}, "ground_state": {"method": "r²SCAN+rVV10", "program": "dft", "energy_above_hull_meV_per_atom": 27, "magnetic_order": "none"}, "run_times": {"this_property": ["The learned potential PET-OMat, first guess at the structure, which DFT may not use (8 atoms): 8 s on 4 vCPUs (Intel Xeon).", "The learned potential PET-OMat, screening and relaxations of candidate slabs, 5 runs (at most 128 atoms): from 42 s (1 face) to 3.9 min (13 faces) on 16 vCPUs (Intel Xeon), summing to 7.8 min.", "r²SCAN+rVV10 relaxation in a fixed cell, 6 runs (cell with vacuum): from 28 s (24 atoms, 9 k-points, 5 steps) to 69 s (64 atoms, 3 k-points, 6 steps) on 16 vCPUs (AMD EPYC), summing to 4.5 min.", "r²SCAN+rVV10 single point, 9 runs: from 13 s (8 atoms, 54 k-points) to 72 s (24 atoms, 9 k-points, cell with vacuum) on 4 vCPUs (AMD EPYC), summing to 4.9 min.", "r²SCAN+rVV10 single point, 11 runs (cell with vacuum): from 16 s (40 atoms, 2 k-points) to 69 s (64 atoms, 8 k-points) on 16 vCPUs (AMD EPYC), summing to 6.1 min.", "r²SCAN+rVV10 single point with band energies, 3 runs (cell with vacuum): from 61 s (40 atoms, 9 k-points, bands at 20 k-points) to 3.0 min (64 atoms, 8 k-points, bands at 17 k-points) on 16 vCPUs (AMD EPYC), summing to 5.0 min.", "r²SCAN+rVV10 single point with band energies, 2 runs (8 atoms, bands at 1 k-point): 11 s (36 k-points) and 17 s (75 k-points) on 4 vCPUs (AMD EPYC).", "HSE06 single point with band energies (8 atoms, 75 k-points, bands at 4 k-points): 43 s on 16 vCPUs (AMD EPYC).", "HSE06 single point, 3 runs (cell with vacuum): from 5.3 min (24 atoms, 4 k-points) to 6.5 min (40 atoms, 2 k-points) on 16 vCPUs (AMD EPYC), summing to 17 min.", "Together these used 11 vCPU-hours.", "These runs were for 8 cuts of its faces together."]}}